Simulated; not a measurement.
{"formula": "TiTaPd4", "space_group": "P4/mmm", "property": "relaxed structure and formation energy", "method": {"name": "r²SCAN", "program": "dft", "known_error": "On alloys and other crystals with few anions or none in our tests, it missed measured formation enthalpies by 0.05 eV per atom and volumes by 1.5% on average. Its competing phases and elements may have used any of our builds. Put on one zero, their energies agreed within 0.13 meV per atom in nine of ten, but about one magnetic run in fifty ended in another state."}, "notes": ["A learned potential took the relaxation's first steps, and DFT finished it. No distortion of lower symmetry was looked for, except any that an order of spins or orbitals brings, so the crystal may be unstable against one.", "The values with spin–orbit coupling rest on a further run, with no atom moved. All the others leave it out.", "The hull is built from a list of measured and predicted phases of these elements, in the same method. Most of those were relaxed by a learned potential and then loosely by DFT, which in a few left the potential's cell as it was.", "In our tests the cohesive energies of 22 transition metals missed by 0.4 eV per atom on average, and a compound carries its elements' errors in proportion.", "The states at the Fermi level are averaged over about 0.1 eV.", "A label such as Pd1 counts that element's sites, in the structure's order.", "The formation energy is relative to ω-Ti (lower in r²SCAN than its usual form), bcc Ta and fcc Pd (ferromagnetic in r²SCAN, unlike the real metal; the moments lower that metal by about 10 meV per Pd atom).", "Our list of phases has no other structure of this formula, so none was compared."], "values": {"formation_energy_eV_per_atom": -0.55, "energy_above_hull_meV_per_atom": 13, "cohesive_energy_eV_per_atom": 5.39, "band_gap_eV": 0.0, "states_at_fermi_level_per_eV_per_atom": 0.33, "unenhanced_sommerfeld_coefficient_mJ_per_K2_per_mol_of_atoms": 0.78, "density_g_per_cm3": 11.66, "volume_Å3_per_atom": 15.54, "magnetic_order": "none", "formation_energy_with_spin_orbit_eV_per_atom": -0.551, "band_gap_with_spin_orbit_eV": 0.0, "states_at_fermi_level_with_spin_orbit_per_eV_per_atom": 0.33, "dimensions_of_bonding": 3, "is_polar": false, "nearest_neighbours_Å": {"Ta–Pd": 2.71, "Ti–Pd": 2.71}, "neighbours": {"Ti": "10 Pd (8 at 2.71 and 2 at 2.87 Å) and 4 Ti at 3.32 Å", "Ta": "10 Pd (8 at 2.71 and 2 at 2.88 Å) and 4 Ta at 3.32 Å", "Pd1": "4 Ta at 2.71 Å, 5 Pd (1 at 2.73 and 4 at 2.79 Å) and 1 Ti at 2.87 Å", "Pd2": "4 Ti at 2.71 Å, 5 Pd (1 at 2.71 and 4 at 2.79 Å) and 1 Ta at 2.88 Å"}, "lowest_mixture_of_other_formulas": [{"formula": "TiPd3", "space_group": "P6_3/mmc", "share_of_atoms": 0.667, "formation_energy_eV_per_atom": -0.658, "structure_is_from": "the Materials Project"}, {"formula": "TaPd", "space_group": "P4/nmm", "share_of_atoms": 0.333, "formation_energy_eV_per_atom": -0.374, "structure_is_from": "the Materials Project"}], "energy_above_that_mixture_meV_per_atom": 13}, "structure": {"cell": {"a": 3.316, "c": 8.475}, "sites": [["Ti", "1a", 0, 0, 0], ["Ta", "1d", 0.5, 0.5, 0.5], ["Pd", "2g", 0, 0, 0.3387], ["Pd", "2h", 0.5, 0.5, 0.16]], "relaxed_in": "r²SCAN", "before_relaxation": {"source": "a calculated one from the Alexandria database", "space_group": "Pmmm", "cell": {"a": 3.284, "b": 3.403, "c": 8.541}, "sites": [["Ti", "1a", 0, 0, 0], ["Ta", "1h", 0.5, 0.5, 0.5], ["Pd", "2q", 0, 0, 0.3389], ["Pd", "2t", 0.5, 0.5, 0.1597]]}}, "notes_on_the_results": {"notes": ["The crystal's relaxation began in space group Pmmm with 6 atoms in the primitive cell, and ended within 0.03 Å of the higher symmetry of space group P4/mmm.", "No lower state came from starting with parallel or opposed spins."]}, "run_times": {"relaxation_and_ground_state": ["The learned potential PET-MAD, first guess at the structure, which DFT may not use (6 atoms): 13 s on 4 vCPUs (AMD EPYC).", "r²SCAN single point, 12 runs: from 7 s (6 atoms, 336 k-points, light settings) to 30 s (12 atoms, 216 k-points, spin-polarised, light settings) on 4 vCPUs (AMD EPYC), summing to 3.0 min.", "r²SCAN relaxation, 2 runs (6 atoms): 17 s (384 k-points, 5 steps) and 29 s (432 k-points, 9 steps) on 4 vCPUs (AMD EPYC).", "r²SCAN relaxation (6 atoms, 968 k-points, 6 steps): 13 s on 16 vCPUs (AMD EPYC).", "r²SCAN single point with band energies (6 atoms, 486 k-points, bands at 234 k-points): 19 s on 4 vCPUs (AMD EPYC).", "r²SCAN single point with density of states (6 atoms, 216 k-points, 1,728-point k-mesh for the density of states): 14 s on 4 vCPUs (AMD EPYC).", "r²SCAN+SOC single point with density of states (6 atoms, 216 k-points, 1,728-point k-mesh for the density of states): 13 s on 16 vCPUs (AMD EPYC).", "Together these used 25 vCPU-minutes."]}}